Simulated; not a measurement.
{"formula": "HfNbTe4", "space_group": "P2/m", "property": "band gap", "method": {"name": "HSE06, without phonons or spin–orbit coupling", "program": "dft", "known_error": "In our tests HSE06 left no gap in two magnets that are measured to have one of about 1 eV or more."}, "notes": ["The calculation keeps the crystal's symmetry, so it could miss a gap that needs orbitals or charges to order, or atoms to pair.", "Spin–orbit coupling, which is left out, can open a gap in a partly filled 4d or 5d shell.", "An atomic sphere holds only a third to three quarters of a 4d or 5d ion's spin."], "caution": "The crystal's structure or ground state is in some doubt; see the notes after the results.", "values": {"band_gap_eV": 0.0, "sizes_of_the_largest_moments_within_atomic_spheres_μB": {"Nb": 0.59}}, "structure": {"cell": {"a": 6.641, "b": 3.818, "c": 6.793, "beta": 89.93}, "sites": [["Hf", "1a", 0, 0, 0], ["Nb", "1e", 0.5, 0.5, 0], ["Te", "2m", 0.3373, 0, 0.7385], ["Te", "2n", 0.1709, 0.5, 0.2646]], "relaxed_in": "r²SCAN+rVV10", "starting_structure": "a calculated one from the Alexandria database"}, "ground_state": {"method": "r²SCAN+rVV10", "program": "dft", "energy_above_hull_meV_per_atom": 48, "band_gap_eV": 0.0, "band_gap_with_spin_orbit_eV": 0.0, "magnetic_order": "antiferromagnetic"}, "notes_on_the_results": {"notes": ["The remaining notes are on the crystal's structure and ground state.", "DFT often gives a metal weak moments that the real one lacks, so this one's may not be real."]}, "run_times": {"this_property": ["HSE06 single point with band energies (12 atoms, 48 k-points, bands at 10 k-points, spin-polarised): 4.1 min on 16 vCPUs (Intel Xeon).", "PBEsol+U single point, 4 runs (12 atoms, 9 k-points, spin-polarised): 18 to 32 s each on 4 vCPUs (Intel Xeon), summing to 1.7 min.", "PBEsol+U search for the lowest filling of the orbitals (12 atoms, 9 k-points, spin-polarised, light settings): 5.6 min on 4 vCPUs (Intel Xeon).", "HSE06 single point (12 atoms, 48 k-points, spin-polarised): 2.1 min on 16 vCPUs (Intel Xeon).", "Together these used 2.1 vCPU-hours."]}}